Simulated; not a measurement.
{"title": "A matched pair for the selective deposition of Ru: Ru(tmm)(CO)₃, with no inhibitor, on nitrided Si and on SiO₂", "precursor": "Ru(tmm)(CO)₃ [tricarbonyl(trimethylenemethane)ruthenium]", "co-reactant": "H₂ [hydrogen]", "series": ["Selective deposition: Ru(tmm)(CO)₃ [tricarbonyl(trimethylenemethane)ruthenium], with no inhibitor, on two surfaces. The first is each member in turn, and the second is amorphous SiO₂ with 4.1 OH per nm²", "Selective deposition: each precursor, with no inhibitor, on two surfaces. The first is Si(100)-(2×1), with one NH₂ and one H on each dimer, and every NH₂ on the same side of the row, and the second is amorphous SiO₂ with 4.1 OH per nm²"], "method": "Plane-wave PAW DFT, on periodic slabs. Learned potentials quenched any glass and proposed the poses and paths, and r²SCAN+rVV10 refined the lowest, so it gives the structures, bond lengths and charges. The other functionals' energies are single points on those structures, with hybrids only where the slab has a gap. A lower pose or path may exist, and only a few sorts of first reaction were searched.", "known_errors": "Such calculations failed our test of whether they predict a measured selectivity. A kinetic rule, which we fixed beforehand, turned their energies into a call of growth on one surface, on the other, or with no selectivity. It was right for 22 of 50 published cases (44%), where always saying “no selectivity” is right for 25. Of the 25 selective cases it got 6 and had 3 backwards, and it called 9 of the other 25 selective. Where all the functionals agreed it was right for 19 of 38. On 24 further cases it got 11, as does that same guess. This tests the slabs, the energies and that rule together, and says nothing of any one energy's accuracy. The simpler comparisons of rates that are given here weren't tested themselves, and neither they nor the methods' agreement should be read as a forecast of whether or where a film grows. Each surface is one small, ideal patch, which is taken to stay as it is. A rate is that of the most reactive site that was found, however scarce, so a face with few such sites can seem as reactive as one with many. Steps, grain boundaries, dirt, later reactions, the precursor's decomposition in the gas and the growth of nuclei are left out, so a ratio of first steps' rates isn't a film's selectivity. This method's transition states missed our check against measurements: r²SCAN+rVV10 put 18 of 19, mostly of small molecules on silicon and metals, lower against the gas than experiments do, and was off by 0.38 eV on average (76% of their mean size, or 3.7 decades in a rate at 250 °C), and rev-vdW-DF2 by 0.30 eV (59%). A second check judged r²SCAN+rVV10's mean errors by pass marks that we fixed beforehand. Its measurements are mostly of small molecules, and its desorptions mostly of weakly bound ones, near 200 K. The 55 free-energy barriers to desorption from metals were 22% off, mostly too high, which passes, but is no better than guessing one value for all (rev-vdW-DF2 was 30% off, mostly too low, and misses). Without Au and Ag r²SCAN+rVV10's error is 32%, which would miss. The 31 on bare oxides and graphite were 18% off, which passes (rev-vdW-DF2 was 29% off, and misses). The 20 prefactors of desorption were 1.5 decades off, mostly too high, which only just passes, but is no better than guessing one value for all. The 16 free-energy barriers to a first reaction on metals were 26% off, mostly too low, which misses (rev-vdW-DF2 was 26% off, mostly too low, and misses). The 14 free-energy barriers to a layer's decomposition on metals were 51% off, mostly too high, which misses, and is no better than guessing one value for all (rev-vdW-DF2 was 50% off, and misses). The worst was four times too high, in a perfect layer that left its fragments no free site, and 3 more layers gave no value. The 10 chances that a precursor reacts at a collision were 4.2 decades off, too high in 8, which misses, and is no better than guessing one value for all (rev-vdW-DF2 was 4.0 decades off, too high in 8, and misses). About half of those references are our estimates from the dose that saturates a face, whereas the calculation is for its best site. The 12 chances that H₂ or CH₄ reacts at a collision with a metal were 1.6 decades off, too high in 12, which passes (rev-vdW-DF2 was 1.0 decades off, too high in 10, and passes). The 43 full layers' densities were 27% off, which misses. On metals the outcome was right for 42 of 43 molecules that react on heating, and 18 of 27 that leave whole, which misses. Another 5 of its slowest cases hadn't ended. No rate was checked for a precursor of Mo, Ru or Hf, on a native oxide, or for any precursor on a layer. The SiO₂ slab isn't in its lowest form. The values here count from the slab as it was prepared, unless they say otherwise.", "definitions": "Energies are electronic ones, in eV, with no zero-point term. A binding energy, a top and a reaction energy count from the surface and the molecule apart, and are negative where they lie lower. A reaction's top is its highest saddle, or what stands in for one, and its products may lie higher still. Its barrier is that top above the whole molecule's bound state, as it's given. No barrier was searched between that state and the gas or a path's start, so the desorption barrier is taken as the binding's size. A reaction's values are those of the site where its path was followed, and its product may lie lower at another. A table of the fastest reaction's rates takes each method's own fastest at each temperature. A star marks what is bound to the surface, and ·H a molecule or ligand that has taken up a hydrogen.", "rates": {"about": "Rates are by transition-state theory, from each named method's energies on r²SCAN+rVV10's structures, with a value for each temperature. The spread is the range of the methods' logarithms. rev-vdW-DF2 and optB88-vdW are close kin, so their agreement shows little. Gases are ideal, with their translation, rigid rotation, symmetry number and spin. Calculated vibrations are r²SCAN+rVV10's harmonic ones, of the whole molecule and of the surface's light atoms that it engages. A small imaginary one counts as real, and any under 50 cm⁻¹ is raised to that. Estimated vibrations come from a rule of ours, which turns a gas's rigid motions into soft vibrations and is fitted to calculated ones, so their prefactors are only typical ones. On 919 calculated states, most of them outside that fit, it misses the free energy's thermal part by 12% on average (about 13-fold in a rate at 280 °C), and by far more with bulky ligands, so it's shifted to match a like calculated state where there is one. Where H₂ meets a precursor's fragment, the estimate for a top or an added product is instead the median of the like calculated ones, which misses those by 7% on average. Every site is taken to cover 0.2 nm², to match the calculated one, to ignore its neighbours and to trap each molecule that strikes it while it's empty. Desorption follows from that by detailed balance. “At once” marks a constant over kT/h, about 10¹³ s⁻¹, where this theory fails and no spread is given. A reaction's rate is how fast an unreacted site is converted for good, if that were its only reaction. A product can fall back until its by-product leaves, or until a further step uses it up, which is assumed to take a second. Only the time that a site spends unreacted is counted, so a rate can exceed that step's. The rate includes the wait for a molecule, so it can't exceed the collisions, and methods that all reach that limit may still differ on the barrier. Tunnelling, other conformers and a weakly bound molecule's free gliding are left out, so the spread isn't the whole error. These are single steps on an ideal face, and not rates of growth.", "celsius": [150, 250, 350], "pressures_Pa": {"precursor": 10, "co-reactant": 100}}, "surfaces": {"nitrided Si": {"is": "Si(100)-(2×1), with one NH₂ and one H on each dimer, and every NH₂ on the same side of the row", "slab's_band_edges_from_the_vacuum_eV": {"r²SCAN+rVV10": {"highest_filled": -4.52, "lowest_empty": -3.01}, "HSE06-D3(BJ)": {"highest_filled": -4.82, "lowest_empty": -2.86}}}, "SiO₂": {"is": "amorphous SiO₂ with 4.1 OH per nm²", "note": "This is one patch of 1.5 nm² of one glass, whose sites differ from each other and from other patches'. It has strained small rings, and hollows about 5 Å deep.", "its_form_here": "These are the values of another form of the surface, 0.02 eV below the prepared one in r²SCAN+rVV10, to which it relaxed once a molecule was taken off.", "slab's_band_edges_from_the_vacuum_eV": {"r²SCAN+rVV10": {"highest_filled": -7.92, "lowest_empty": -1.73}, "HSE06-D3(BJ)": {"highest_filled": -8.86, "lowest_empty": -1.55}}}}, "precursor_on_the_clean_surfaces": {"nitrided Si": {"whole_molecule": {"held_by": "1 hydrogen bond between its O and the face's H", "shortest_distances_Å": {"its O to the face's H": 2.29}, "binding_energy_eV": {"r²SCAN+rVV10": -0.5, "rev-vdW-DF2": -0.47, "optB88-vdW": -0.63, "HSE06-D3(BJ)": -0.58, "ωB97M-V": -0.54, "spread": "0.16 eV (32%)"}, "vibrations": "calculated", "desorption": {"log10_rate_constant_per_second": {"r²SCAN+rVV10": [12.4, "at once", "at once"], "rev-vdW-DF2": [12.8, "at once", "at once"], "optB88-vdW": [10.8, 12.0, 12.8], "HSE06-D3(BJ)": [11.4, 12.5, "at once"], "ωB97M-V": [11.9, 12.9, "at once"], "spread": [2.0, null, null]}}}, "fastest_reaction_by_r²SCAN+rVV10_at_250_C": {"equation": "Ru(tmm)(CO)₃ → Ru(tmm)(CO)₂* + CO", "sort": "loss of its CO to the gas", "lengths_at_its_top_Å": {"Ru–C, parting": 2.61, "Ru–N, forming": 2.78}, "barrier_eV": {"r²SCAN+rVV10": 1.71, "rev-vdW-DF2": 1.68, "optB88-vdW": 1.62, "HSE06-D3(BJ)": 1.78, "ωB97M-V": 1.66, "spread": "0.16 eV (9%)"}, "top_eV": {"r²SCAN+rVV10": 1.21, "rev-vdW-DF2": 1.21, "optB88-vdW": 0.99, "HSE06-D3(BJ)": 1.2, "ωB97M-V": 1.13, "spread": "0.22 eV (18%)"}, "reaction_energy_with_the_by_product_in_the_gas_eV": {"r²SCAN+rVV10": 0.63, "rev-vdW-DF2": 0.65, "optB88-vdW": 0.47, "HSE06-D3(BJ)": 0.51, "ωB97M-V": 0.35, "spread": "0.30 eV (48%)"}, "desorption_barrier_of_the_by_product_eV": {"r²SCAN+rVV10": 0.19, "rev-vdW-DF2": 0.18, "optB88-vdW": 0.24, "HSE06-D3(BJ)": 0.21, "ωB97M-V": 0.2, "spread": "0.06 eV (32%)"}, "vibrations": "calculated", "log10_prefactor_per_second_at_250_C": 13.1}, "other_reactions": [{"equation": "N–H* + Ru(tmm)(CO)₃ → N–Ru(CO)₃(tmm·H)*", "doubts": ["Some of these results are doubtful; see the notes after them."], "r²SCAN+rVV10": {"top_eV": 0.59}, "notes_on_the_results": {"doubts": ["At 250 °C its product mostly falls back.", "Its saddle is very loose, or another motion's."]}}, {"equation": "Si–H* + Ru(tmm)(CO)₃ → Si–Ru(CO)₃(tmm·H)*", "doubts": ["Some of these results are doubtful; see the notes after them."], "r²SCAN+rVV10": {"top_eV": 1.27}, "notes_on_the_results": {"doubts": ["Its top is a constrained structure, and no saddle.", "Its reaction energy is that of a lower form of the product, to which no way was calculated."]}}]}, "SiO₂": {"cell": "1.45 nm², 101 atoms before the gas, 1×1 k-points and 540 eV", "whole_molecule": {"held_by": "1 hydrogen bond between its O and the face's H", "shortest_distances_Å": {"its O to the face's H": 2.04}, "bader_charge_of_the_bound_molecule_e": 0.04, "binding_energy_eV": {"rev-vdW-DF2": -0.73, "optB88-vdW": -1.06, "HSE06-D3(BJ)": -0.93, "ωB97M-V": -0.89}, "vibrations": "calculated", "desorption": {"log10_prefactor_per_second_at_250_C": 17.6, "log10_rate_constant_per_second": {"r²SCAN+rVV10": [8.8, 10.5, 11.6], "rev-vdW-DF2": [10.3, 11.7, 12.7], "optB88-vdW": [6.3, 8.5, 9.9], "HSE06-D3(BJ)": [7.9, 9.8, 11.0], "ωB97M-V": [8.4, 10.2, 11.4], "spread": [4.0, 3.2, 2.8]}}}, "fastest_reaction_by_r²SCAN+rVV10_at_250_C": {"equation": "O–H* + Ru(tmm)(CO)₃ → O–Ru(CO)₃(tmm·H)*", "doubts": ["Some of these results are doubtful; see the notes after them."], "sort": "addition of the face's O–H to its tmm ligand and its Ru", "lengths_at_its_top_Å": {"O–H, parting": 1.51, "H–C, forming": 1.3, "Ru–O, forming": 3.41}, "bader_charge_of_the_gas's_atoms_at_its_end_e": 0.73, "barrier_eV": {"r²SCAN+rVV10": 1.03, "rev-vdW-DF2": 0.96, "optB88-vdW": 0.96, "HSE06-D3(BJ)": 1.05, "ωB97M-V": 1.02, "spread": "0.09 eV (9%)"}, "top_eV": {"r²SCAN+rVV10": 0.17, "rev-vdW-DF2": 0.24, "optB88-vdW": -0.1, "HSE06-D3(BJ)": 0.12, "ωB97M-V": 0.13, "spread": "0.34 eV (200%)"}, "vibrations": "calculated", "log10_prefactor_per_second_at_250_C": 12.0, "notes_on_the_results": {"doubts": ["By r²SCAN+rVV10 at 250 °C its product mostly falls back, so its rate rests on the assumed further step, and would be higher if that is quicker.", "Its reaction energy is that of a lower form of the product, to which no way was calculated."]}}, "other_reactions": [{"equation": "Ru(tmm)(CO)₃ → Ru(tmm)(CO)₂* + CO", "doubts": ["Some of these results are doubtful; see the notes after them."], "r²SCAN+rVV10": {"top_eV": 1.03, "reaction_energy_with_the_by_product_in_the_gas_eV": 0.93}, "notes_on_the_results": {"doubts": ["Its saddle is very loose, or another motion's."]}}]}}, "comparison": {"about": "These are calculated steps on ideal slabs, and no forecast of whether or where a film grows, even where the methods agree. A rule that we built on such steps called 22 of 50 published cases of selective deposition rightly (44%), where always saying “no selectivity” gets 25. What follows comes from the same states as the rates above. The precursor's uptake is how often an empty site gains it for at least a second. Where the bound molecule stays that long, every collision is assumed to count, less any that a calculated saddle before that state turns back. Otherwise it's the collisions times the chance of its likeliest reaction that leaves its central atom there. It has a range where a product can fall back or carry that atom off, or where the whole molecule, if it ignored its neighbours, would fill most sites but leaves within a second, as the further step that uses that state up takes a second or no time. Where r²SCAN+rVV10 has a by-product leave within that second, its calculated exit is the further step, and gives no range.", "log10_of_the_precursor's_uptake_on_nitrided Si_over_that_on_SiO₂": {"r²SCAN+rVV10": ["-11.1 to -5.5", "-8.5 to -3.7", "-7.4 to -1.0"], "rev-vdW-DF2": ["-10.9 to -4.9", "-8.5 to -2.2", "-6.9 to 0.3"], "optB88-vdW": ["-12.3 to -6.3", "-9.6 to -3.4", "-7.8 to -0.7"], "HSE06-D3(BJ)": ["-11.4 to -6.3", "-9.5 to -3.5", "-7.7 to -0.8"], "ωB97M-V": ["-10.7 to -8.0", "-8.4 to -6.1", "-7.1 to -3.2"], "spread": [3.1, 3.9, 3.5]}, "at_250_C": "By r²SCAN+rVV10, on nitrided Si the precursor is taken up by reacting (Ru(tmm)(CO)₃ → Ru(tmm)(CO)₂* + CO), at under 10^-10 s⁻¹, or at about 10^-7 s⁻¹ if the product of another path (N–H* + Ru(tmm)(CO)₃ → N–Ru(CO)₃(tmm·H)*), which can fall back, is used up at once. On SiO₂ the precursor is taken up by reacting (O–H* + Ru(tmm)(CO)₃ → O–Ru(CO)₃(tmm·H)*), at about 10^-4 s⁻¹. Its calculated uptake is at least tenfold faster on SiO₂ by all 5 methods."}, "run_times": {"about": "Measured hours of all the calculations that this pair draws on, most of which other records share. A card is a GPU.", "programs": ["dft", "dft", "PET-MAD-S 1.6.0", "dft-python", "simple-dftd3 1.7"], "r²SCAN+rVV10": {"core_hours": 662.01, "card_hours": 0.11}, "rev-vdW-DF2": {"core_hours": 18.37}, "optB88-vdW": {"core_hours": 17.76}, "HSE06-D3(BJ)": {"core_hours": 66.25, "card_hours": 0.09}, "ωB97M-V": {"core_hours": 283.19, "card_hours": 0.23}, "searches, and other runs": {"core_hours": 279.87, "card_hours": 0.25}}}